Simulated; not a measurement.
{"formula": "SrNi2Zn2", "space_group": "Fddd", "property": "plasma frequency and Fermi velocity", "method": {"name": "r²SCAN", "program": "The DFT code and BoltzTraP2 26.3.1", "known_error": "In our tests on 28 metals, its plasma frequencies missed the measured ones by 13% in the median and were mostly too high, most of all in the magnets Fe and FeSn, at 1.7 and 2.6 times the measured."}, "notes": ["BoltzTraP2 interpolated the bands from 1323 irreducible k-points. The sums over the Fermi surface are at 300 K, without spin–orbit coupling. The plasma frequency is Drude's, unscreened. All electrons are taken to have one mean free path λ, which isn't calculated. Correlations that make electrons heavier are left out."], "structure": {"origin_choice": 2, "cell": {"a": 5.487, "b": 10.312, "c": 12.752}, "sites": [["Sr", "8a", 0.125, 0.125, 0.125], ["Ni", "16g", 0.125, 0.125, 0.5184], ["Zn", "16f", 0.125, 0.4353, 0.125]], "relaxed_in": "r²SCAN", "starting_structure": "a calculated one from the Alexandria database"}, "values": {"plasma_frequency_eV": 2.9, "rms_fermi_velocity_1e5_m_per_s": 3.53, "resistivity_times_mean_free_path_1e-16_ohm_m2": 23.8, "lowest_plasma_frequency_eV": 2.77, "highest_plasma_frequency_eV": 3.09, "resistivity_times_mean_free_path_along_best_axis_1e-16_ohm_m2": 21.5, "resistivity_times_mean_free_path_along_worst_axis_1e-16_ohm_m2": 29.5}, "ground_state": {"method": "r²SCAN", "program": "dft", "energy_above_hull_meV_per_atom": 85, "magnetic_order": "none"}, "notes_on_the_results": {"notes": ["The plasma frequency is 3.09 eV along c, 2.81 along a and 2.77 along b, with a root mean square of 2.90. On their own k-mesh, these sums have 0.47 states per eV and atom at the Fermi level.", "The resistivity times λ is 21.5 × 10⁻¹⁶ Ω m² along b, 21.9 along c and 29.5 along a, with a harmonic mean of 23.8."]}, "run_times": {"this_property": ["r²SCAN single point with band energies, 7 runs (10 atoms, 256 k-points): from 16 s (bands at 90 k-points) to 41 s (bands at 320 k-points) on 16 vCPUs (Intel Xeon), summing to 3.5 min.", "BoltzTraP2, band interpolation and Boltzmann transport, 4 runs (10 atoms, 5 bands): from 3 s (90 irreducible k-points) to 10 s (1,323 irreducible k-points) on 4 vCPUs (AMD EPYC), summing to 23 s.", "Together these used 57 vCPU-minutes."]}}